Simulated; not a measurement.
{"formula": "Tl2AgPbBr6", "space_group": "P2_1/c", "property": "electric field gradients and quadrupole couplings", "method": {"name": "r²SCAN+rVV10", "program": "dft", "known_error": "In our tests on 74 crystals, 83 quadrupole couplings of various elements lay typically 10% from the measured ones, and within 25% four times in five, though small ones can be far off."}, "notes": ["The gradients are for atoms at rest. Vzz is the tensor's principal value of largest size. A coupling is the size of eQVzz/h, for the isotope's tabulated quadrupole moment Q (Stone, IAEA, INDC(NDS)-0833, 2021). A site's number counts its element's sites in the structure's order.", "Spin–orbit coupling is left out, which can move the gradients at and beside Tl and Pb. In our tests it moved some heavy elements' by next to nothing, and Bi's in Bi₂Se₃ by over half.", "We haven't compared a gradient at Tl and Pb with measurement, so the known error doesn't cover it."], "caution": "Some of these results are doubtful; see the notes after them.", "structure": {"cell": {"a": 7.218, "b": 8.053, "c": 12.978, "beta": 123.42}, "sites": [["Tl", "4e", 0.2061, 0.0938, 0.7491], ["Ag", "2a", 0, 0, 0], ["Pb", "2d", 0.5, 0, 0.5], ["Br", "4e", 0.1227, 0.1957, 0.4537], ["Br", "4e", 0.276, 0.6831, 0.4566], ["Br", "4e", 0.3402, 0.0142, 0.2413]], "relaxed_in": "r²SCAN+rVV10", "starting_structure": "a calculated one from the Alexandria database"}, "values": {"sites": {"Tl": {"Vzz_1e21_V_per_m2": -3.53, "asymmetry": 0.43}, "Ag": {"Vzz_1e21_V_per_m2": -1.34, "asymmetry": 0.5}, "Pb": {"Vzz_1e21_V_per_m2": 2.64, "asymmetry": 0.9}, "Br1": {"Vzz_1e21_V_per_m2": 26.0, "asymmetry": 0.04, "Vzz_axis": "at 14° to its shortest bond (to Ag)", "isotope": "79Br", "quadrupole_coupling_size_MHz": 194, "highest_NQR_line_MHz": 97.2}, "Br2": {"Vzz_1e21_V_per_m2": 26.0, "asymmetry": 0.05, "Vzz_axis": "towards a neighbouring Pb", "isotope": "79Br", "quadrupole_coupling_size_MHz": 194, "highest_NQR_line_MHz": 97.0}, "Br3": {"Vzz_1e21_V_per_m2": 27.6, "asymmetry": 0.32, "Vzz_axis": "at 16° to its shortest bond (to Ag)", "isotope": "79Br", "quadrupole_coupling_size_MHz": 206, "highest_NQR_line_MHz": 105}}}, "ground_state": {"method": "r²SCAN+rVV10", "program": "dft", "energy_above_hull_meV_per_atom": 41, "magnetic_order": "none"}, "notes_on_the_results": {"notes": ["By Löwdin's projections, Br1's p orbital along the axis of Vzz holds 1.66 electrons, and the two across it 1.86 each on average; Br2's p orbital along the axis of Vzz holds 1.65 electrons, and the two across it 1.86 each on average; Br3's p orbital along the axis of Vzz holds 1.64 electrons, and the two across it 1.86 each on average. These counts move charge from anions to cations, so they compare only between sites with like neighbours, and to about 0.03 electron. In our tests such counts followed large changes of a gradient, but not always those of about 10%.", "At Tl, Ag and Pb, a coarser mesh of k-points may change the gradient by up to a quarter, or by 0.04 × 10²¹ V/m² where it is small.", "Where the asymmetry is near 1, Vzz's sign and axis say little.", "The remaining notes are on the crystal's structure and ground state.", "In our runs, under 1% of the halogen-rich crystals that began from a measured structure were metals without moments. So the real crystal may distort, split its valences or take moments, and have a gap, though HSE06 seldom opened one in such a metal's own structure."]}, "run_times": {"this_property": ["r²SCAN+rVV10 single point with electric field gradients, 2 runs (20 atoms): 39 s (150 k-points) and 50 s (288 k-points) on 16 vCPUs (Intel Xeon).", "r²SCAN+rVV10 single point (20 atoms, 150 k-points): 76 s on 16 vCPUs (Intel Xeon).", "Together these used 44 vCPU-minutes."]}}